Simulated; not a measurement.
{"formula": "TmNi2B2C", "space_group": "I4/mmm", "property": "surface energy and work function", "of": {"face": "(1 1 2)", "termination": "B, with TmNi2C at 0.63 Å beneath it as cut"}, "method": {"name": "r²SCAN on a slab", "program": "our DFT code", "known_error": "In our r²SCAN tests, work functions were 0.2 eV too low on average and up to 0.7 (37 faces of 16 crystals), and five elements' mean surface energies within 21% of measurement; compounds' are untested."}, "notes": ["The slab has no spin, so any moment that Ni would take up at the face is left out.", "The surface stress is rough: in our test on one face of a metal, it went from 0.8 to 1.9 N/m with the mesh and the thickness.", "The slab is bare and stoichiometric. A learned potential (PET-OMat) chose its cut and starting positions, from which r²SCAN relaxed it. A reconstruction may have been missed, and no other thickness was tried.", "The remaining notes are on the crystal's structure and ground state.", "Tm is calculated as trivalent, with its 4f electrons held in the core, so their moment and levels are left out. Its PAW file is pslibrary's, regenerated with an added f projector that was set by agreement with VASP."], "structure": {"cell": {"a": 3.464, "c": 10.494}, "sites": [["Tm", "2a", 0, 0, 0], ["Ni", "4d", 0, 0.5, 0.25], ["B", "4e", 0, 0, 0.3582], ["C", "2b", 0, 0, 0.5]], "relaxed_in": "r²SCAN", "starting_structure": "a calculated one from the Materials Project", "slab": {"atoms": 30, "thickness_A": 11.1, "surface_cell": {"a": 4.9, "b": 5.79, "gamma": 90.0}}}, "values": {"surface_energy_J_per_m2": 1.77, "work_function_eV": 4.15, "tensile_surface_stress_averaged_over_directions_N_per_m": 2.0, "outer_atoms_move_out_from_slab_middle_A": {"B": -0.18}}, "ground_state": {"method": "r²SCAN", "program": "our DFT code", "energy_above_hull_meV_per_atom": 0, "magnetic_order_without_4f_moments": "none"}, "notes_on_the_results": {"notes": ["The cut breaks 14.1 Ni–B (2.07 Å), 14.1 Tm–Ni (3.14 Å), 7.1 Ni–Ni (2.45 Å), 7.1 Tm–C (2.45 Å) and 7.1 Tm–Tm (3.46 Å) bonds per nm², besides 14.1 Tm–B (2.87 Å) contacts, for the two new faces together."]}, "run_times": {"this_property": ["The learned potential PET-OMat, first guess at the structure, which DFT may not use (6 atoms): 7 s on 4 vCPUs (AMD EPYC).", "The learned potential PET-OMat, screening and relaxations of candidate slabs, 3 runs (at most 112 atoms): from 42 s (1 face) to 3.4 min (12 faces) on 16 vCPUs (AMD EPYC), summing to 5.0 min.", "Our DFT code, r²SCAN relaxation in a fixed cell, 4 runs (cell with vacuum): from 23 s (18 atoms, 121 k-points, 5 steps) to 3.2 min (60 atoms, 42 k-points, 5 steps) on 16 vCPUs (Intel Xeon), summing to 6.6 min.", "Our DFT code, r²SCAN single point, 5 runs: from 20 s (18 atoms, 256 k-points, cell with vacuum) to 3.2 min (60 atoms, 80 k-points, cell with vacuum) on 16 vCPUs (Intel Xeon), summing to 7.3 min.", "Our DFT code, r²SCAN single point, 3 runs (6 atoms): from 63 s (3,328 k-points) to 2.4 min (3,600 k-points) on 4 vCPUs (Intel Xeon), summing to 5.0 min.", "Together these used 5.4 vCPU-hours.", "These runs were for 4 cuts of its faces together."]}}